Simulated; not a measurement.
{"formula": "Y4Co3In16", "space_group": "P4/mmm", "property": "electric field gradients and quadrupole couplings", "method": {"name": "r²SCAN", "program": "dft", "known_error": "In our tests on 74 crystals, none a known magnet or with a U, 83 quadrupole couplings lay typically 10% from the measured ones, but small ones can be far off, and in four salts with nearly degenerate d orbitals Fe's Mössbauer splittings were mostly 1.6 to 3 times too large."}, "notes": ["The gradients are for atoms at rest. Vzz is the tensor's principal value of largest size. A coupling is the size of eQVzz/h, for the isotope's tabulated quadrupole moment Q (Stone, IAEA, INDC(NDS)-0833, 2021). A site's number counts its element's sites in the structure's order.", "Spin–orbit coupling is left out, which can move the gradients at and beside In. In our tests it moved some heavy elements' by next to nothing, and Bi's in Bi₂Se₃ by over half.", "The gradients are those of the magnetic state, whose order, uneven filling of the orbitals or slight distortion can give a site a gradient or an asymmetry that the structure's symmetry forbids. Where it makes a site's atoms differ, the largest is given. An NQR line leaves out the hyperfine field of that order, which would split it.", "The remaining notes are on the crystal's structure and ground state.", "r²SCAN puts the magnetic metals Cr, Fe and Co too low in energy beside many of their compounds, so one that has been made can seem unstable, most of all where that element is among its competing phases."], "caution": "Some of these results are doubtful; see the notes after them.", "structure": {"cell": {"a": 6.514, "c": 12.1}, "sites": [["Y", "4i", 0, 0.5, 0.196], ["Co", "1a", 0, 0, 0], ["Co", "2e", 0, 0.5, 0.5], ["In", "2g", 0, 0, 0.2099], ["In", "2h", 0.5, 0.5, 0.1948], ["In", "4j", 0.2719, 0.2719, 0], ["In", "8r", 0.2503, 0.2503, 0.3823]], "relaxed_in": "r²SCAN", "starting_structure": "a guess, made by putting other elements into another crystal's structure, and relaxing or resizing it with learned potentials"}, "values": {"sites": {"Y": {"Vzz_1e21_V_per_m2": -1.79, "asymmetry": 0.83}, "Co1": {"Vzz_1e21_V_per_m2": null}, "Co2": {"Vzz_1e21_V_per_m2": -1.13, "asymmetry": 0.13, "isotope": "59Co", "quadrupole_coupling_size_MHz": 11.5, "highest_NQR_line_MHz": 2.45}, "In1": {"Vzz_1e21_V_per_m2": -3.23, "asymmetry": 0.0, "Vzz_axis": "along c (towards a neighbouring Co)", "isotope": "115In", "quadrupole_coupling_size_MHz": 60.3, "highest_NQR_line_MHz": 10.1}, "In2": {"Vzz_1e21_V_per_m2": 10.8, "asymmetry": 0.0, "Vzz_axis": "along c", "isotope": "115In", "quadrupole_coupling_size_MHz": 201, "highest_NQR_line_MHz": 33.5}, "In3": {"Vzz_1e21_V_per_m2": 4.94, "asymmetry": 0.21, "Vzz_axis": "along c", "isotope": "115In", "quadrupole_coupling_size_MHz": 92.3, "highest_NQR_line_MHz": 15.3}, "In4": {"Vzz_1e21_V_per_m2": 19.6, "asymmetry": 0.35, "Vzz_axis": "at 88° to its shortest bond (to Co)", "isotope": "115In", "quadrupole_coupling_size_MHz": 365, "highest_NQR_line_MHz": 60.3}}}, "ground_state": {"method": "r²SCAN", "program": "dft", "energy_above_hull_meV_per_atom": 34, "magnetic_order": "antiferromagnetic", "kind_of_order_is_decided_in_this_method": false}, "notes_on_the_results": {"notes": ["In 10²¹ V/m², Vzz comes out as −0.17 (asymmetry 0.00) at Co1. That isn't given as a value, since it changes much with the k-points.", "By Löwdin's projections, In2's p orbital along the axis of Vzz holds 0.60 electrons, and the two across it 0.76 each on average; In3's p orbital along the axis of Vzz holds 0.70 electrons, and the two across it 0.72 each on average; In4's p orbital along the axis of Vzz holds 0.53 electrons, and the two across it 0.78 each on average. These counts move charge from anions to cations, so they compare only between sites with like neighbours, and to about 0.03 electron. In our tests such counts followed large changes of a gradient, but not always those of about 10%.", "At Y and Co2, a coarser mesh of k-points may change the gradient by up to a quarter, or by 0.04 × 10²¹ V/m² where it is small.", "Where the asymmetry is near 1, Vzz's sign and axis say little.", "The remaining notes are on the crystal's structure and ground state.", "The magnetic order is undecided, since the lowest states are too close to rank with confidence. Only some starts reach its moments, and DFT often gives such a metal moments that the real one lacks, so this one's may not be real."]}, "run_times": {"this_property": ["r²SCAN single point with electric field gradients, 2 runs (23 atoms, spin-polarised): 2.6 min (192 k-points) and 7.5 min (384 k-points) on 16 vCPUs (Intel Xeon).", "r²SCAN single point (23 atoms, 192 k-points, spin-polarised): 4.3 min on 16 vCPUs (Intel Xeon).", "Together these used 3.8 vCPU-hours."]}}